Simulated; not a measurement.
{"molecule": "disilazane", "what": "How disilazane ionises, takes up an electron and breaks into ions, in the gas", "formula": "H7NSi2", "smiles": "[SiH3]N[SiH3]", "about": "Each species is calculated as one molecule in vacuum, in its lowest form found. Molecules are chosen to fill series, and some have never been made.", "method": {"program": "PySCF 2.15.1, with density fitting. Our own code converges most of its orbitals, by direct minimisation, moves the atoms, and does some of its sums in a faster order.", "structures": "Relaxed in ωB97X-D3(BJ) and def2-TZVP (def2-SVP on C and H past 12 atoms), with core potentials beyond Kr, and with diffuse s and p functions for an anion. Differences of its forces gave the harmonic vibrations. Hirshfeld's charges and spins rest on spherical, spin-restricted Hartree–Fock atoms in their ground configurations, with fractional fillings.", "search": "A neutral's shapes, conformers and spins were searched with the learned potential OrbMol-v2, and then with DFT. Each ion was relaxed in its likely spins, first in def2-SVP, from the neutral's structure, from forms that the potential proposed and, with up to 8 atoms, from stretched and bent ones. It's the lowest form that any start reached, even if its bonds changed. Other isomers weren't searched for, and may lie lower.", "energies": "Differences of single points on those structures, with all electrons and scalar relativity (X2C), in x2c-TZVPPall with diffuse s, p and d functions (on H, x2c-TZVPall with a diffuse s). Each electronic state is the lowest found in ωB97X-D3(BJ), and the other methods start from it. Open shells are unrestricted, and so is a singlet where that was found to lower it. The main method is ωB97M-V, whose VV10 term is added after convergence, and B2GP-PLYP is a double hybrid. Each species has the spin that is lowest in ωB97M-V, unless all three other functionals put another lower. PBE0, and r²SCAN more so, tend to spread a hole or an extra electron too widely, which makes such ions too stable. An anion counts only if it holds its electron, in ωB97M-V and at its own structure, since the energy of one that doesn't depends on the basis.", "CCSD(T)": "On BHandHLYP's determinant of the same state, in x2c-QZVPPall with diffuse s to f functions (on H, x2c-TZVPPall with diffuse s and p). The empty orbitals are cut to the natural ones with fillings over about 10⁻⁴, and MP2 adds the rest. The valence is correlated, with the outer core of groups 1 to 12 and the filled d shell of groups 13 and 14. It isn't extrapolated to a complete basis.", "shared_terms": "Every method's value includes the same spin–orbit shift, from two-component X2C with Boettger's screening, in a split-valence basis, with 30% exact and 70% non-collinear Slater exchange, whose spin part is scaled where a transition metal's spin would otherwise change. In tests that scaling itself lowered a state by up to 0.14 eV (2% of an ionisation energy), and which states had it isn't recorded. The shift can also miss much of a degenerate level's lowering, which matters most in small radicals of heavy metals. Adiabatic values and thresholds are for 0 K, with the same unscaled zero-point energies. Vertical ones have none. An affinity is positive where the anion lies below the neutral.", "neutrals_whose_search_was_refined_in_PBE0-D3(BJ)_in_dft": ["disilazane", "NSi2H6", "SiH3"]}, "checks_against_measurements": ["On 58 measured vertical ionisation energies of main-group molecules (all closed-shell, and mostly halides, hydrides and organics), ωB97M-V is off by a mean of 0.14 eV (1.3%), which passes the limit of 3% that was set beforehand, as do its trends. Its mean signed error is -0.7%, and its largest is 0.64 eV. Its differences between related molecules are 8% off, and 123 of the 123 that are clearly not zero have the right sign. The other methods' mean errors are PBE0-D3(BJ) 2.6% on 58, r²SCAN-D4 3.9% on 58, B2GP-PLYP-D3(BJ) 1.5% on 58, CCSD(T) 0.8% on 57.", "On 34 measured adiabatic ionisation energies of main-group molecules (mostly small hydrides, halides and alkyls, and none of Ga, In, Sn or Zn), ωB97M-V is off by a mean of 0.16 eV (1.6%), which passes the limit of 3% that was set beforehand, as do its trends. Its mean signed error is -1.5%, and its largest is 0.49 eV. Its differences between related molecules are 6% off, and 62 of the 63 that are clearly not zero have the right sign. The other methods' mean errors are PBE0-D3(BJ) 2.0% on 52, r²SCAN-D4 2.6% on 52, B2GP-PLYP-D3(BJ) 1.4% on 52, CCSD(T) 0.7% on 52. Cases that ωB97M-V was probably fitted to don't count for it.", "On 16 measured thresholds of dissociative ionisation (of halomethanes, three hydrides and three carbonyls), ωB97M-V is off by a mean of 0.25 eV (2.1%), which passes the limit of 3% that was set beforehand, as do its trends. It had no case like this one, so this counts as unchecked.", "Vertical affinities and the other thresholds have no check of their own."], "check_of_the_search": "120 of these molecules, of up to 25 atoms, were drawn at random and calculated again from other starts, with twice the search. Of 63 main-group ones, 59 kept their ionisation energies and adiabatic affinity within 0.05 eV (about 0.5% of an ionisation energy), and in 1 a value changed by over 0.2 eV or only one search found the ion. Of 57 with a transition metal, 54 kept their ionisation energies and adiabatic affinity within 0.05 eV (about 0.5% of an ionisation energy), and in none a value changed by over 0.2 eV or only one search found the ion.", "check_in_a_second_code": "Psi4 1.11 repeated ωB97M-V's single points for 56 small molecules drawn at random, from its own first guess and with no search for the electronic state. Of 99 adiabatic ionisation energies and affinities, 88 agree within 0.02 eV (about 0.2% of an ionisation energy, or 1% of an affinity), and 9 differ by over 0.1 eV. In 8 of those Psi4's total energies are the higher, as they would be if it stopped in a higher state. The median difference is 0.3 meV. ", "ionisation": {"vertical_ionisation_energy": {"eV": {"ωB97M-V": 9.76, "PBE0-D3(BJ)": 9.5, "r²SCAN-D4": 9.36, "B2GP-PLYP-D3(BJ)": 9.78, "CCSD(T)": 9.88}, "agreement": "They agree on its sign, and span 0.52 eV (5% of ωB97M-V's).", "of_which_eV": {"spin–orbit": 0.0}}, "adiabatic_ionisation_energy": {"eV": {"ωB97M-V": 9.25, "PBE0-D3(BJ)": 9.09, "r²SCAN-D4": 9.01, "B2GP-PLYP-D3(BJ)": 9.23, "CCSD(T)": 9.33}, "agreement": "They agree on its sign, and span 0.32 eV (3% of ωB97M-V's).", "of_which_eV": {"zero-point": -0.04, "spin–orbit": 0.0}}, "the_ion's_relaxation_from_the_neutral's_structure_in_ωB97M-V_eV": -0.47, "the_orbital_that_is_emptied_in_ωB97M-V": {"percent_on": {"N 2p": 67, "H 1s": 30}, "rms_radius_Å": 1.8, "without_that_electron_it_is_a": "doublet"}}, "attachment": {"notes": ["At the neutral's structure, disilazane⁻ isn't bound in these calculations, so no vertical affinity is given.", "No form of disilazane⁻ was found that holds its electron and lies less than 1 eV above disilazane, in ωB97X-D3(BJ) and without zero-point energy."]}, "breaking": {"a_threshold_is": "The least energy that an electron has to bring, for two parts at rest in their lowest forms. An ion can appear later than that, since no barrier or rate of breaking is calculated, and attachment happens only at the molecule's resonances, which aren't calculated either. A negative threshold means that the step gives out energy. To break a bond into neutrals or an ion pair, an electron usually has to excite the molecule first, which can take several eV more than the energy given. Only the breaks that are listed were calculated, and another, such as one within a ligand or the loss of H2 or HX, may need less.", "breaks": [{"parts": [{"species": "SiH3NHSiH2", "spins": {"SiH3NHSiH2": "doublet", "SiH3NHSiH2⁺": "singlet", "SiH3NHSiH2⁻": "singlet"}, "in_ωB97M-V_eV": {"adiabatic ionisation energy": 6.51, "adiabatic electron affinity": 1.45}}, {"species": "H", "name": "hydrogen atom", "spins": {"H": "doublet", "H⁺": "singlet", "H⁻": "singlet"}, "in_ωB97M-V_eV": {"adiabatic ionisation energy": 13.45, "adiabatic electron affinity": 0.76}}], "thresholds": [{"bond dissociation energy at 0 K": "disilazane → SiH3NHSiH2 + H", "eV": {"ωB97M-V": 3.89, "PBE0-D3(BJ)": 3.66, "r²SCAN-D4": 3.66, "B2GP-PLYP-D3(BJ)": 3.78, "CCSD(T)": 3.88}, "agreement": "They agree on its sign, and span 0.23 eV (6% of ωB97M-V's).", "of_which_eV": {"zero-point": -0.26, "spin–orbit": 0.0}}, {"dissociative ionisation": "e⁻ + disilazane → SiH3NHSiH2⁺ + H + 2 e⁻", "eV": {"ωB97M-V": 10.4, "PBE0-D3(BJ)": 10.37, "r²SCAN-D4": 10.44, "B2GP-PLYP-D3(BJ)": 10.31, "CCSD(T)": 10.46}, "agreement": "They agree on its sign, and span 0.15 eV (1% of ωB97M-V's).", "of_which_eV": {"zero-point": -0.2, "spin–orbit": 0.0}, "dissociation_energy_of_disilazane⁺_into_these_in_ωB97M-V_eV": 1.14}, {"dissociative ionisation": "e⁻ + disilazane → SiH3NHSiH2 + H⁺ + 2 e⁻", "eV": {"ωB97M-V": 17.34, "PBE0-D3(BJ)": 17.29, "r²SCAN-D4": 17.27, "B2GP-PLYP-D3(BJ)": 17.36, "CCSD(T)": 17.48}, "agreement": "They agree on its sign, and span 0.21 eV (1% of ωB97M-V's).", "of_which_eV": {"zero-point": -0.26, "spin–orbit": 0.0}, "dissociation_energy_of_disilazane⁺_into_these_in_ωB97M-V_eV": 8.09}, {"dissociative attachment": "e⁻ + disilazane → SiH3NHSiH2⁻ + H", "eV": {"ωB97M-V": 2.44, "PBE0-D3(BJ)": 2.37, "r²SCAN-D4": 2.41, "B2GP-PLYP-D3(BJ)": 2.53, "CCSD(T)": 2.49}, "agreement": "They agree on its sign, and span 0.16 eV (7% of ωB97M-V's).", "of_which_eV": {"zero-point": -0.32, "spin–orbit": 0.0}}, {"dissociative attachment": "e⁻ + disilazane → SiH3NHSiH2 + H⁻", "eV": {"ωB97M-V": 3.13, "PBE0-D3(BJ)": 3.07, "r²SCAN-D4": 2.98, "B2GP-PLYP-D3(BJ)": 3.27, "CCSD(T)": 3.16}, "agreement": "They agree on its sign, and span 0.29 eV (9% of ωB97M-V's).", "of_which_eV": {"zero-point": -0.26, "spin–orbit": 0.0}}, {"ion pair": "e⁻ + disilazane → SiH3NHSiH2⁺ + H⁻ + e⁻", "eV": {"ωB97M-V": 9.63, "PBE0-D3(BJ)": 9.79, "r²SCAN-D4": 9.76, "B2GP-PLYP-D3(BJ)": 9.81, "CCSD(T)": 9.74}, "agreement": "They agree on its sign, and span 0.18 eV (2% of ωB97M-V's).", "of_which_eV": {"zero-point": -0.2, "spin–orbit": 0.0}}]}, {"parts": [{"species": "NSi2H6", "name": "disilylaminyl radical", "spins": {"NSi2H6": "doublet", "NSi2H6⁺": "singlet", "NSi2H6⁻": "singlet"}, "in_ωB97M-V_eV": {"adiabatic ionisation energy, to NSi2H6⁺ (rearranged)": 5.74, "adiabatic electron affinity": 2.97}, "notes": ["NSi2H6⁺ has 1 stretched or broken Si–H bond (2.29 Å) and 1 new N–H contact at a bonding distance (1.02 Å).", "In the search's def2-SVP, the lowest form with the neutral's bonds is a triplet 3.4 eV higher, which may not be a minimum."]}, {"species": "H", "name": "hydrogen atom", "spins": {"H": "doublet", "H⁺": "singlet", "H⁻": "singlet"}, "in_ωB97M-V_eV": {"adiabatic ionisation energy": 13.45, "adiabatic electron affinity": 0.76}}], "thresholds": [{"bond dissociation energy at 0 K": "disilazane → NSi2H6 + H", "eV": {"ωB97M-V": 4.66, "PBE0-D3(BJ)": 4.51, "r²SCAN-D4": 4.42, "B2GP-PLYP-D3(BJ)": 4.63, "CCSD(T)": 4.71}, "agreement": "They agree on its sign, and span 0.29 eV (6% of ωB97M-V's).", "of_which_eV": {"zero-point": -0.35, "spin–orbit": 0.0}}, {"dissociative ionisation": "e⁻ + disilazane → NSi2H6⁺ (rearranged) + H + 2 e⁻", "eV": {"ωB97M-V": 10.4, "PBE0-D3(BJ)": 10.37, "r²SCAN-D4": 10.44, "B2GP-PLYP-D3(BJ)": 10.31, "CCSD(T)": 10.46}, "agreement": "They agree on its sign, and span 0.15 eV (1% of ωB97M-V's).", "of_which_eV": {"zero-point": -0.2, "spin–orbit": 0.0}, "dissociation_energy_of_disilazane⁺_into_these_in_ωB97M-V_eV": 1.14}, {"dissociative ionisation": "e⁻ + disilazane → NSi2H6 + H⁺ + 2 e⁻", "eV": {"ωB97M-V": 18.11, "PBE0-D3(BJ)": 18.15, "r²SCAN-D4": 18.03, "B2GP-PLYP-D3(BJ)": 18.2, "CCSD(T)": 18.31}, "agreement": "They agree on its sign, and span 0.28 eV (2% of ωB97M-V's).", "of_which_eV": {"zero-point": -0.35, "spin–orbit": 0.0}, "dissociation_energy_of_disilazane⁺_into_these_in_ωB97M-V_eV": 8.86}, {"dissociative attachment": "e⁻ + disilazane → NSi2H6⁻ + H", "eV": {"ωB97M-V": 1.69, "PBE0-D3(BJ)": 1.65, "r²SCAN-D4": 1.57, "B2GP-PLYP-D3(BJ)": 1.68, "CCSD(T)": 1.67}, "agreement": "They agree on its sign, and span 0.12 eV (7% of ωB97M-V's).", "of_which_eV": {"zero-point": -0.37, "spin–orbit": 0.0}}, {"dissociative attachment": "e⁻ + disilazane → NSi2H6 + H⁻", "eV": {"ωB97M-V": 3.9, "PBE0-D3(BJ)": 3.93, "r²SCAN-D4": 3.74, "B2GP-PLYP-D3(BJ)": 4.12, "CCSD(T)": 3.99}, "agreement": "They agree on its sign, and span 0.38 eV (10% of ωB97M-V's).", "of_which_eV": {"zero-point": -0.35, "spin–orbit": 0.0}}, {"ion pair": "e⁻ + disilazane → NSi2H6⁺ (rearranged) + H⁻ + e⁻", "eV": {"ωB97M-V": 9.63, "PBE0-D3(BJ)": 9.79, "r²SCAN-D4": 9.76, "B2GP-PLYP-D3(BJ)": 9.81, "CCSD(T)": 9.74}, "agreement": "They agree on its sign, and span 0.18 eV (2% of ωB97M-V's).", "of_which_eV": {"zero-point": -0.2, "spin–orbit": 0.0}}]}, {"parts": [{"species": "SiH3NH", "spins": {"SiH3NH": "doublet", "SiH3NH⁺": "singlet", "SiH3NH⁻": "singlet"}, "in_ωB97M-V_eV": {"adiabatic ionisation energy, to SiH3NH⁺ (rearranged)": 5.77, "adiabatic electron affinity": 1.99}, "notes": ["SiH3NH⁺ has 1 stretched or broken Si–H bond (2.36 Å) and 1 new N–H contact at a bonding distance (1.01 Å).", "In the search's def2-SVP, the lowest form with the neutral's bonds is a triplet 4.0 eV higher, which may not be a minimum."]}, {"species": "SiH3", "name": "silyl radical", "spins": {"SiH3": "doublet", "SiH3⁺": "singlet", "SiH3⁻": "singlet"}, "in_ωB97M-V_eV": {"adiabatic ionisation energy": 7.97, "adiabatic electron affinity": 1.45}}], "thresholds": [{"bond dissociation energy at 0 K": "disilazane → SiH3NH + SiH3", "eV": {"ωB97M-V": 4.66, "PBE0-D3(BJ)": 4.43, "r²SCAN-D4": 4.29, "B2GP-PLYP-D3(BJ)": 4.63, "CCSD(T)": 4.65}, "agreement": "They agree on its sign, and span 0.37 eV (8% of ωB97M-V's).", "of_which_eV": {"zero-point": -0.24, "spin–orbit": 0.0}}, {"dissociative ionisation": "e⁻ + disilazane → SiH3NH⁺ (rearranged) + SiH3 + 2 e⁻", "eV": {"ωB97M-V": 10.43, "PBE0-D3(BJ)": 10.33, "r²SCAN-D4": 10.31, "B2GP-PLYP-D3(BJ)": 10.41, "CCSD(T)": 10.48}, "agreement": "They agree on its sign, and span 0.17 eV (2% of ωB97M-V's).", "of_which_eV": {"zero-point": -0.06, "spin–orbit": 0.0}, "dissociation_energy_of_disilazane⁺_into_these_in_ωB97M-V_eV": 1.18}, {"dissociative ionisation": "e⁻ + disilazane → SiH3NH + SiH3⁺ + 2 e⁻", "eV": {"ωB97M-V": 12.63, "PBE0-D3(BJ)": 12.65, "r²SCAN-D4": 12.63, "B2GP-PLYP-D3(BJ)": 12.65, "CCSD(T)": 12.74}, "agreement": "They agree on its sign, and span 0.11 eV (1% of ωB97M-V's).", "of_which_eV": {"zero-point": -0.21, "spin–orbit": 0.0}, "dissociation_energy_of_disilazane⁺_into_these_in_ωB97M-V_eV": 3.38}, {"dissociative attachment": "e⁻ + disilazane → SiH3NH⁻ + SiH3", "eV": {"ωB97M-V": 2.67, "PBE0-D3(BJ)": 2.55, "r²SCAN-D4": 2.41, "B2GP-PLYP-D3(BJ)": 2.68, "CCSD(T)": 2.6}, "agreement": "They agree on its sign, and span 0.27 eV (10% of ωB97M-V's).", "of_which_eV": {"zero-point": -0.25, "spin–orbit": 0.0}}, {"dissociative attachment": "e⁻ + disilazane → SiH3NH + SiH3⁻", "eV": {"ωB97M-V": 3.21, "PBE0-D3(BJ)": 3.12, "r²SCAN-D4": 3.02, "B2GP-PLYP-D3(BJ)": 3.39, "CCSD(T)": 3.27}, "agreement": "They agree on its sign, and span 0.37 eV (12% of ωB97M-V's).", "of_which_eV": {"zero-point": -0.29, "spin–orbit": 0.0}}, {"ion pair": "e⁻ + disilazane → SiH3NH⁺ (rearranged) + SiH3⁻ + e⁻", "eV": {"ωB97M-V": 8.98, "PBE0-D3(BJ)": 9.01, "r²SCAN-D4": 9.04, "B2GP-PLYP-D3(BJ)": 9.16, "CCSD(T)": 9.1}, "agreement": "They agree on its sign, and span 0.18 eV (2% of ωB97M-V's).", "of_which_eV": {"zero-point": -0.11, "spin–orbit": 0.0}}]}], "notes": ["In ωB97M-V the lowest dissociative ionisation here is e⁻ + disilazane → SiH3NHSiH2⁺ + H + 2 e⁻, at 10.40 eV. Another is lower in PBE0-D3(BJ) and r²SCAN-D4.", "In ωB97M-V the lowest dissociative attachment here is e⁻ + disilazane → NSi2H6⁻ + H, at 1.69 eV. It's the lowest in the other methods too."]}, "structures": [{"species": "disilazane", "spin": "singlet", "in_ωB97X-D3(BJ)": {"parts": [{"part": "SiH3", "count": 2, "distances_Å": {"Si–H": [1.481, 1.485, 1.487]}, "Hirshfeld_charge_e": 0.13}, {"part": "NH", "count": 1, "distances_Å": {"Si–N": [1.726, 1.726], "N–H": 1.011}, "Hirshfeld_charge_e": -0.25}], "zero_point_energy_eV": 1.819, "atoms_Å": "Si 0.000 0.000 0.000; N -1.587 -0.486 0.474; Si -3.076 -0.169 -0.340; H -0.148 1.037 -1.047; H 0.746 0.550 1.160; H 0.806 -1.122 -0.549; H -1.643 -1.100 1.275; H -4.128 0.203 0.640; H -2.841 0.947 -1.285; H -3.580 -1.340 -1.105"}}, {"species": "disilazane⁺", "spin": "doublet", "⟨S²⟩_in_ωB97M-V": 0.76, "starts_relaxed": {"by the learned potential": 30, "by DFT": 3}, "in_ωB97X-D3(BJ)": {"parts": [{"part": "SiH3", "count": 2, "distances_Å": {"Si–H": [1.471, 1.471, 1.48]}, "Hirshfeld_charge_e": 0.45, "Hirshfeld_spin": 0.12}, {"part": "NH", "count": 1, "distances_Å": {"Si–N": [1.827, 1.827], "N–H": 1.023}, "Hirshfeld_charge_e": 0.1, "Hirshfeld_spin": 0.76}], "zero_point_energy_eV": 1.776, "atoms_Å": "Si 0.000 0.000 0.000; N 1.774 -0.377 0.218; Si 3.083 0.823 0.645; H -0.022 1.439 -0.304; H -0.509 -0.339 1.348; H -0.465 -0.899 -1.067; H 2.061 -1.351 0.087; H 2.358 1.917 1.309; H 3.579 1.163 -0.707; H 4.045 0.080 1.474"}}], "run_times": ["ωB97X-D3(BJ) relaxations of a neutral species, with its vibrations, and its single points in four functionals and with spin–orbit coupling, and its ions at that structure, its Hartree–Fock orbitals and its dipole in small fields, in PySCF, 6 runs (1 to 10 atoms): 6 to 539 s each on 4 vCPUs (AMD EPYC, Intel Xeon).", "CCSD(T) in a quadruple-zeta basis, in PySCF, 17 runs (1 to 10 atoms): 4 to 269 s each on 4 vCPUs (AMD EPYC).", "search over the ions' shapes, conformers and spins, with the learned potential OrbMol-v2, 5 runs (4 to 10 atoms): 14 to 55 s each on 4 vCPUs (AMD EPYC).", "ωB97X-D3(BJ) relaxations of a cation, with its vibrations, and its single points in four functionals and with spin–orbit coupling, in PySCF, 6 runs (1 to 10 atoms): 4 to 378 s each on 4 vCPUs (AMD EPYC).", "ωB97X-D3(BJ) relaxations of an anion, in PySCF (10 atoms): 309 s on 4 vCPUs (AMD EPYC).", "search over shapes, conformers and spins, with the learned potential OrbMol-v2, 2 runs (6 to 9 atoms): 16 s each on 4 vCPUs (AMD EPYC).", "ωB97X-D3(BJ) relaxations of an anion, with its vibrations, and its single points in four functionals and with spin–orbit coupling, in PySCF, 5 runs (1 to 9 atoms): 4 to 320 s each on 4 vCPUs (AMD EPYC)."]}